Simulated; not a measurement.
{"formula": "CaAg2Ge", "space_group": "P4/nmm", "property": "relaxed structure and formation energy", "method": {"name": "r²SCAN", "program": "dft", "known_error": "On alloys and other crystals with few anions or none in our tests, it missed measured formation enthalpies by 0.05 eV per atom and volumes by 1.5% on average. Its competing phases and elements may have used any of our builds. Put on one zero, their energies agreed within 0.13 meV per atom in nine of ten, but about one magnetic run in fifty ended in another state."}, "notes": ["A learned potential took the relaxation's first steps, and DFT finished it. No distortion of lower symmetry was looked for, except any that an order of spins or orbitals brings, so the crystal may be unstable against one.", "The hull is built from a list of measured and predicted phases of these elements, in the same method. Most of those were relaxed by a learned potential and then loosely by DFT, which in a few left the potential's cell as it was.", "In our tests the cohesive energies of 22 transition metals missed by 0.4 eV per atom on average, and a compound carries its elements' errors in proportion.", "The states at the Fermi level are averaged over about 0.1 eV.", "The formation energy is relative to fcc Ca, fcc Ag and diamond Ge.", "Our list of phases has no other structure of this formula, so none was compared."], "structure": {"origin_choice": 2, "cell": {"a": 5.755, "c": 5.466}, "sites": [["Ca", "2a", 0.75, 0.25, 0], ["Ag", "4e", 0, 0, 0.5], ["Ge", "2c", 0.25, 0.25, 0.1972]], "relaxed_in": "r²SCAN", "before_relaxation": {"source": "a calculated one from the Alexandria database", "space_group": "P4/nmm", "origin_choice": 2, "cell": {"a": 5.861, "c": 5.323}, "sites": [["Ca", "2a", 0.75, 0.25, 0], ["Ag", "4e", 0, 0, 0.5], ["Ge", "2c", 0.25, 0.25, 0.1875]]}}, "values": {"formation_energy_eV_per_atom": -0.332, "energy_above_hull_meV_per_atom": 67, "cohesive_energy_eV_per_atom": 3.26, "band_gap_eV": 0.0, "states_at_fermi_level_per_eV_per_atom": 0.06, "unenhanced_sommerfeld_coefficient_mJ_per_K2_per_mol_of_atoms": 0.15, "density_g_per_cm3": 6.03, "volume_Å3_per_atom": 22.63, "magnetic_order": "none", "dimensions_of_bonding": 3, "is_polar": false, "nearest_neighbours_Å": {"Ag–Ge": 2.62, "Ca–Ge": 3.07}, "neighbours": {"Ca": "4 Ge at 3.07 Å and 8 Ag at 3.41 Å", "Ag": "2 Ge at 2.62 Å, 4 Ag at 2.88 Å and 4 Ca at 3.41 Å", "Ge": "4 Ag at 2.62 Å and 4 Ca at 3.07 Å"}, "lowest_mixture_of_other_formulas": [{"formula": "CaAgGe", "space_group": "Pnma", "share_of_atoms": 0.75, "formation_energy_eV_per_atom": -0.531, "structure_is_from": "the Materials Project"}, {"formula": "Ag", "share_of_atoms": 0.25}], "energy_above_that_mixture_meV_per_atom": 67}, "notes_on_the_results": {"notes": ["No lower state came from starting with parallel spins.", "It has no gap, as the valence and conduction bands overlap, by at least 0.51 eV."]}, "run_times": {"relaxation_and_ground_state": ["The learned potential PET-MAD, first guess at the structure, which DFT may not use (8 atoms): 12 s on 4 vCPUs (AMD EPYC).", "r²SCAN single point, 5 runs (8 atoms): from 8 s (180 k-points, light settings) to 14 s (490 k-points) on 4 vCPUs (AMD EPYC), summing to 56 s.", "r²SCAN relaxation (8 atoms, 200 k-points, 5 steps): 16 s on 4 vCPUs (AMD EPYC).", "r²SCAN single point with band energies, 2 runs (8 atoms, 250 k-points): 13 s (bands at 138 k-points) and 16 s (bands at 398 k-points) on 16 vCPUs (AMD EPYC).", "r²SCAN single point with band energies (8 atoms, 250 k-points, bands at 10 k-points): 10 s on 4 vCPUs (AMD EPYC).", "Together these used 14 vCPU-minutes."]}}